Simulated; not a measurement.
{"step": "Ni(acac)2* → Ni(CH3C(O)CC(CH3)O)(acac)* + H*", "covered_by": "CH3CH(CH2)CH3*, 3 in the cell, or 1.8 a nm²", "abbreviations": {"CH3CH(CH2)CH3": "isobutyl, C4H9", "acac": "acetylacetonate, C5H7O2"}, "face": "NiAl(110)", "about": "Part of a network of reactions for the thermal atomic layer deposition of NiAl on itself. The slab was cut from the crystal at rev-vdW-DF2's lattice (a = 2.881 Å), and is 6.2 Å thick, with its lowest 50% of atoms held and Al and Ni outermost. In rev-vdW-DF2 it had the lowest surface energy of 8 endings of 5 low-index faces that aren't polar, each in its smallest cell, at chemical potentials midway between those of the film's equilibria with its two neighbouring solids. In rev-vdW-DF2's tests of this slab with Cl, CO and an adatom, a finer k-mesh than the energies' moved an energy of adsorption by up to 0.02 eV (1.2%), a wider cell (where the site was the same) by 0.01 eV (1.1%), and more held layers by 0.04 eV (2.9%), where the percentages are of those energies' mean size.", "method": "Plane-wave PAW DFT in our DFT code. rev-vdW-DF2 made the structures and vibrations, from starts that learned potentials proposed, and r²SCAN+rVV10, optB88-vdW and RPBE are single points on those structures. optB88-vdW is close kin to rev-vdW-DF2, so their agreement shows little. RPBE has no dispersion, so it binds large fragments too weakly, to the slab and to each other. A star marks what is adsorbed. Energies are electronic, with no zero-point energy unless they say so. PET-MAD ran with D3 dispersion. The slab is Al56Ni56, with its lowest 56 atoms held, in a cell of 1.64 nm² by 25 Å, with a dipole correction. Its k-mesh is 2×2 shifted for structures and 3×3 for energies, which are extrapolated from a Gaussian smearing of 0.2 eV. Each energy had a search for lower electronic states. rev-vdW-DF2's also tested for a magnet, and the other methods have spin only where it found one. In a bond or a structure the slab's atoms are marked (s) and the layer's (l), and z is from the slab's highest atom under the layer alone. Atoms count as bonded within 1.22 times the sum of their covalent radii plus 0.1 Å, and hollows of different stacking aren't told apart. Wavenumbers are with the slab held still, so by the reduced mass the stretch of a bond to one of its atoms is too low, by up to about half where that atom is much the lighter. The layer is held still too, so the stretch of a heavy atom's bond to one of its light atoms can be several times too low. The layer's copies are spectators, and whatever the equation names is added to them. Every structure has that same count, which stay whole on the slab but are arranged anew, and its energy is taken against the layer alone, as its own search arranged it, which needn't be the lowest way. What is added can squeeze the spectators into the rest of a small cell, which can cost more than on a wide face at this coverage. Only a metal atom that is added, bare or in a complex, may bond to spectators, and not if one of its ligands is their like. Any other bond to one counts as another species, and so as another step. Whether such a layer would form, or last at a process's temperature, isn't tested here. Each reactant and product is at its lowest found, in a cell of its own with the whole layer. But Ni(acac)2* was sought by landing the free molecule, so a lower form may lie behind a barrier. A path may pass through such a form, and the values still count from the given one.", "the_layer_alone_in_rev-vdW-DF2": {"copies_by_their_bonds": {"C to 1 Al": 2, "C to 1 Al and 1 Ni": 1}}, "search": "The learned potential PET-MAD began 18 scans and 40 guesses with the bonds half made, tried tops in 64 further arrangements of the spectators, and refined the lowest. DFT tried 3 of its lowest paths, and a lower one may exist. Moves between sites, of the spectators too, are taken to be faster than the step.", "known_errors": ["Against 15 barriers of small molecules on Ru, Rh, Ir and NiAl, derived from measurements (three are those of functionals that match molecular beams, one of them RPBE), the mean absolute error was 0.41 eV (46% of the mean size) in rev-vdW-DF2, 0.50 (55%) in r²SCAN+rVV10, 0.35 (39%) in optB88-vdW and 0.16 (18%) in RPBE. On average rev-vdW-DF2 put the 7 from the gas 0.56 eV (77%) too low, the 5 splittings on the surface 0.29 eV (31%) too low and the 3 recombinations 0.28 eV (22%) too high. In rev-vdW-DF2, 29 differences between them of over 0.2 eV (0.87 on average) were 58% off, and 86% had the right sign. So rev-vdW-DF2 missed our pass mark (0.2 eV and 25%, with differences under 50% off and 85% right in sign). RPBE met it. Trends between faces are barely tested. No measured case had a halogen, a precursor or a large ligand, or was on Mo or a silicide.", "In all 26 whole reactions that were checked against tabulated enthalpies (of metal halides, carbonyls and RuO₄), all four methods put the way from the gaseous precursor to the film too far uphill, by a mean 1.6 to 1.9 eV a molecule (47% to 57% of the mean size). Their spread doesn't show this error, and how it's shared among the steps is unknown.", "That check is of clean faces. Among spectators only two values were checked, water's binding among O on Ru and CO's barrier to burning among O on Rh (with 0.44 of a layer, against the measured 0.5), and the mean absolute error was 0.18 eV (20% of the mean size) in rev-vdW-DF2, 0.33 (37%) in r²SCAN+rVV10, 0.18 (21%) in optB88-vdW and 0.27 (30%) in RPBE. These are too few for a pass.", "A lower arrangement may exist. A fragment that is no step's reactant has seldom had such a start.", "Of 161 random states and tops on covered faces, a search twice as long from another seed found one lower by over 0.1 eV for 29 (18%), by 1.12 eV at most, and only a higher one for 25. It found one for 1 of the 2 that had none.", "In 14 random cases with no spin in the narrower cells, VASP's r²SCAN+rVV10 gave the saddles' heights over their two ends within 0.008 eV of this program's on average (1.0% of their mean size), and 0.04 eV at worst."], "outcome": "The top is a saddle that was converged on DFT's forces, with a negative curvature along its mode. DFT relaxations from its two sides gave the structures before and after it. Those could stop at 0.05 eV/Å, so either may be a shelf and no true minimum.", "top_above_the_reactants_eV": {"covered": {"rev-vdW-DF2": 1.87, "r²SCAN+rVV10": 2.25, "optB88-vdW": 2.09, "RPBE": 2.22, "range": "0.38 eV, 18% of their mean size (0.38 eV without RPBE)"}, "clean": {"rev-vdW-DF2": 1.68, "r²SCAN+rVV10": 2.02, "optB88-vdW": 1.84, "RPBE": 2.39}}, "top_above_the_free_molecule_eV": {"covered": {"rev-vdW-DF2": -0.08, "r²SCAN+rVV10": -0.19, "optB88-vdW": -0.31, "RPBE": 2.65, "range": "2.96 eV, 367% of their mean size (0.23 eV without RPBE)", "signs": "differ, but only by RPBE's"}, "clean": {"rev-vdW-DF2": -0.09, "r²SCAN+rVV10": -0.33, "optB88-vdW": -0.19, "RPBE": 2.46}}, "rise_of_the_top_from_the_clean_face_eV": {"rev-vdW-DF2": 0.01, "r²SCAN+rVV10": 0.14, "optB88-vdW": -0.12, "RPBE": 0.19, "range": "0.31 eV, 270% of their mean size (0.26 eV without RPBE)", "signs": "differ"}, "rates": {"about": "By transition-state theory, at kT/h over the highest in free energy of the top and the two sides, with no tunnelling, diffusion or count of equivalent paths. Where two fragments meet, a constant is per site, and is to be multiplied by both coverages. The adsorbate's atoms vibrate harmonically on a rigid slab, with imaginary modes and those under 50 cm⁻¹ raised to that, which understates the entropy of what is loosely bound. They leave out the layer's own vibrations and the entropy of its arrangements. The products apart have no energy here, so no rise to them is counted.", "°C": [200, 300, 400], "forward": {"rev-vdW-DF2_zero_point_change_to_the_top_eV": -0.13, "rev-vdW-DF2_prefactor_over_the_top_at_300_°C_per_s": "2.0e+11", "log10_rate_constant_per_s": {"rev-vdW-DF2": [-7.2, -4.0, -1.7], "r²SCAN+rVV10": [-11.3, -7.3, -4.6], "optB88-vdW": [-9.5, -5.9, -3.4], "RPBE": [-10.9, -7.1, -4.3], "range": [4.1, 3.3, 2.9], "range_without_RPBE": [4.1, 3.3, 2.9]}}, "from_the_gas": {"about": "Of an ideal gas that is trapped at every collision, and then either leaves or takes this step, on 15 sites a nm². It assumes a free way to where the path begins, which may be a ready hole in the layer, so the real chance may be orders of magnitude lower.", "collisions_per_site_and_s_at_10_Pa": [5000.0, 4600.0, 4200.0], "log10_chance_per_collision_if_the_way_in_is_free": {"rev-vdW-DF2": [-5.3, -5.6, -5.8], "r²SCAN+rVV10": [-4.1, -4.6, -4.9], "optB88-vdW": [-2.9, -3.6, -4.1], "RPBE": [-34.3, -29.6, -26.2], "range": [31.4, 26.0, 22.1], "range_without_RPBE": [2.4, 2.0, 1.7]}}}, "in_rev-vdW-DF2": {"apart": {"Ni(acac)2*": "Ni to 2 Al and 2 Ni; O to 1 Al (×2)"}, "along_the_path": {"before": {"eV_against_the_top_on_the_structures_mesh": -0.26, "parting_C8–H9_Å": 1.17, "bonded": "C to 1 Al and 1 Ni; H to 1 Ni; C to 1 Ni; O to 1 Al"}, "top": {"eV_against_the_top_on_the_structures_mesh": 0.0, "parting_C8–H9_Å": 1.6, "bonded": "C to 1 Al and 1 Ni (×2); H to 1 Ni; O to 1 Al"}, "after": {"eV_against_the_top_on_the_structures_mesh": -0.79, "parting_C8–H9_Å": 2.93, "bonded": "C to 1 Al and 1 Ni (×2); H to 1 Al and 2 Ni; O to 1 Al"}}, "at_the_top": {"bonds_to_the_slab_Å": {"C8–Al(s)": [2.03], "C8–Ni(s)": [2.1], "H9–Ni(s)": [1.5], "C10–Ni(s)": [2.03], "C10–Al(s)": [2.54], "O15–Al(s)": [1.87]}, "own_bonds_Å": {"C2–C6": 1.5, "Ni1–O7": 1.91, "C6–O7": 1.26, "C6–C8": 1.48, "C8–C10": 1.53, "C10–C11": 1.52, "Ni1–O15": 1.92, "C10–O15": 1.45, "C16–C20": 1.5, "Ni1–O21": 1.85, "C20–O21": 1.28, "C20–C22": 1.4, "C22–C24": 1.4, "C24–C25": 1.5, "Ni1–O29": 1.85, "C24–O29": 1.29}, "bader_charge_e": -1.48, "bader_charges_e": {"Ni1": 0.97, "C2": -0.0, "C6": 0.8, "O7": -1.08, "C8": -0.71, "C10": 0.26, "C11": 0.03, "O15": -1.2, "C16": 0.02, "C20": 0.73, "O21": -1.08, "C22": -0.05, "C24": 0.72, "C25": 0.01, "O29": -1.08}, "work_function_eV": {"the_layer_alone": 4.25, "with_it": 4.01}, "wavenumbers_cm-1": "844i 40 56 63 77 88 101 115 122 128 156 159 175 191 194 208 225 235 254 265 273 308 323 351 361 392 431 445 461 480 527 553 596 617 641 656 681 693 716 772 775 857 916 933 938 974 990 997 1002 1012 1016 1017 1049 1102 1174 1204 1269 1330 1337 1341 1342 1382 1388 1402 1404 1411 1413 1422 1428 1436 1484 1508 1520 1822 2888 2899 2902 2931 2953 2979 2987 3006 3015 3040 3042 3053 3121", "to_the_nearest_spectators_Å": ["H13–H(l) 2.23", "H13–H(l) 2.40", "H17–H(l) 2.47"], "structure_Å": "Ni1 0.00 0.00 2.94; C2 -2.56 3.31 3.25; H3 -3.60 3.02 3.49; H4 -2.07 3.70 4.15; H5 -2.64 4.09 2.46; C6 -1.84 2.11 2.71; O7 -1.01 1.54 3.46; C8 -2.19 1.51 1.41; H9 -0.62 1.24 1.20; C10 -2.55 0.04 1.63; C11 -3.52 -0.23 2.77; H12 -3.02 -0.07 3.74; H13 -3.88 -1.26 2.74; H14 -4.39 0.44 2.70; O15 -1.37 -0.77 1.84; C16 3.59 1.33 4.48; H17 3.15 2.15 5.07; H18 4.05 1.78 3.58; H19 4.39 0.84 5.05; C20 2.52 0.37 4.05; O21 1.42 0.91 3.68; C22 2.76 -1.01 4.06; H23 3.70 -1.37 4.48; C24 1.87 -1.96 3.55; C25 2.20 -3.43 3.64; H26 3.07 -3.61 4.27; H27 1.33 -3.98 4.02; H28 2.41 -3.81 2.63; O29 0.75 -1.69 2.97; Al(s) -3.33 2.42 0.00; Ni(s) -0.87 1.68 -0.22; Al(s) -0.89 -1.10 0.07; Ni(s) -3.31 -0.30 -0.22; H(l) -6.10 -1.28 2.54; H(l) -2.34 -3.02 3.31; H(l) 3.15 4.44 4.16"}}, "notes": ["In RPBE the reactant lies above the free molecule at this structure, so barriers and rates from that state mean little there."], "doubts": ["The barrier to getting through the layer from the gas has no estimate here, and may be what limits this step."], "run_times": ["a search for a fragment's layers with the learned potential PET-MAD (255 atoms): 14,221 s on 16 vCPUs (Intel Xeon).", "anneals by molecular dynamics, and relaxations with a learned potential, and not DFT (151 atoms): 78 s on one shared H100.", "relaxations with a learned potential, and not DFT (151 atoms): 2 s on one shared H100.", "rev-vdW-DF2 relaxation of a slab in our DFT code, 4 runs (151 atoms): 219 to 571 s each on 16 vCPUs (AMD EPYC, Intel Xeon).", "rev-vdW-DF2 single point on a slab in our DFT code, with a search for lower electronic states, 3 runs (151 to 180 atoms): 136 to 1,449 s each on 16 vCPUs (Intel Xeon).", "a search for a fragment's poses with the learned potential PET-MAD (141 atoms): 1,424 s on 16 vCPUs (AMD EPYC).", "a search for a step's saddles with the learned potential PET-MAD, 2 runs (141 to 180 atoms): 2,916 to 4,623 s each on 16 vCPUs (AMD EPYC).", "a search for a fragment's poses among spectators with the learned potential PET-MAD (180 atoms): 2,268 s on 16 vCPUs (AMD EPYC).", "rev-vdW-DF2 search for a saddle and its ends in our DFT code, with the learned potential PET-MAD choosing the steps (180 atoms): 5,158 s on 16 vCPUs (Intel Xeon).", "r²SCAN+rVV10 single point on a slab in our DFT code, with a search for lower electronic states, 2 runs (151 to 180 atoms): 260 to 355 s each on 16 vCPUs (AMD EPYC, Intel Xeon).", "optB88-vdW single point on a slab in our DFT code, with a search for lower electronic states, 2 runs (151 to 180 atoms): 91 to 206 s each on 16 vCPUs (AMD EPYC, Intel Xeon).", "RPBE single point on a slab in our DFT code, with a search for lower electronic states, 2 runs (151 to 180 atoms): 80 to 88 s each on 16 vCPUs (AMD EPYC, Intel Xeon).", "rev-vdW-DF2 force constants of an adsorbate by finite differences in our DFT code, 5 runs (180 atoms): 887 to 1,864 s each on 16 vCPUs (AMD EPYC, Intel Xeon)."]}